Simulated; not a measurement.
{"formula": "WFe4Rh", "space_group": "F-43m", "property": "relaxed structure and formation energy", "method": {"name": "r²SCAN", "program": "dft", "known_error": "On magnetic metals in our tests, it missed measured formation enthalpies by 0.08 eV per atom and volumes by 2% on average. Its competing phases and elements may have used any of our builds. Put on one zero, their energies agreed within 0.13 meV per atom in nine of ten, but about one magnetic run in fifty ended in another state."}, "notes": ["A learned potential took the relaxation's first steps, and DFT finished it. No distortion of lower symmetry was looked for, except any that an order of spins or orbitals brings, so the crystal may be unstable against one.", "The values with spin–orbit coupling rest on a further run, with no atom moved and the spins started along c. All the others leave it out.", "The hull is built from a list of measured and predicted phases of these elements, in the same method. Most of those were relaxed by a learned potential and then loosely by DFT, which in a few left the potential's cell as it was.", "In our tests the cohesive energies of 22 transition metals missed by 0.4 eV per atom on average, and a compound carries its elements' errors in proportion.", "The states at the Fermi level are averaged over about 0.1 eV.", "The formation energy is relative to bcc W, ferromagnetic bcc Fe and fcc Rh.", "Our list of phases has no other structure of this formula, so none was compared.", "r²SCAN puts the magnetic metals Cr, Fe and Co too low in energy beside many of their compounds, so one that has been made can seem unstable, most of all where that element is among its competing phases. In our tests, the formation energies of CoSb, Co₂P, Zr₂Co, HfCo₂, FeGe, FeSi and Cr₃Si lay about 0.1 to 0.2 eV per atom above measured ones, but those of Pt's alloys with Cr or Fe (CrPt₃, FePt, FePt₃ and Fe₃Pt) lay about as far below.", "The magnetic orders were compared without spin–orbit coupling, which is strong on W, and can change which is lowest.", "r²SCAN can give a metal moments that are too large, or that the real one lacks, and can choose the wrong order."], "values": {"formation_energy_eV_per_atom": 0.069, "energy_above_hull_meV_per_atom": 179, "cohesive_energy_eV_per_atom": 5.28, "band_gap_eV": 0.0, "states_at_fermi_level_per_eV_per_atom": 0.61, "unenhanced_sommerfeld_coefficient_mJ_per_K2_per_mol_of_atoms": 1.44, "density_g_per_cm3": 11.31, "volume_Å3_per_atom": 12.48, "magnetic_order": "ferrimagnetic", "kind_of_order_is_decided_in_this_method": true, "net_moment_μB_per_formula_unit": 9.16, "formation_energy_with_spin_orbit_eV_per_atom": 0.074, "band_gap_with_spin_orbit_eV": 0.0, "states_at_fermi_level_with_spin_orbit_per_eV_per_atom": 0.58, "dimensions_of_bonding": 3, "is_polar": false, "nearest_neighbours_Å": {"Fe–Fe": 2.35, "W–Fe": 2.77, "Fe–Rh": 2.78}, "neighbours": {"W": "12 Fe at 2.77 Å and 4 Rh at 2.90 Å", "Fe": "6 Fe (3 at 2.35 and 3 at 2.38 Å), 3 W at 2.77 Å and 3 Rh at 2.78 Å [icosahedron]", "Rh": "12 Fe at 2.78 Å and 4 W at 2.90 Å"}, "lowest_mixture_of_other_formulas": [{"formula": "Fe3Rh", "space_group": "P4/mmm", "share_of_atoms": 0.667, "formation_energy_eV_per_atom": -0.165, "structure_is_from": "Alexandria"}, {"formula": "Fe", "share_of_atoms": 0.167}, {"formula": "W", "share_of_atoms": 0.167}], "energy_above_that_mixture_meV_per_atom": 179}, "structure": {"cell": {"a": 6.691}, "sites": [["W", "4a", 0, 0, 0], ["Fe", "16e", 0.6256, 0.6256, 0.6256], ["Rh", "4c", 0.25, 0.25, 0.25]], "relaxed_in": "r²SCAN", "before_relaxation": {"source": "a calculated one from the Alexandria database", "space_group": "F-43m", "cell": {"a": 6.644}, "sites": [["W", "4a", 0, 0, 0], ["Fe", "16e", 0.6248, 0.6248, 0.6248], ["Rh", "4c", 0.25, 0.25, 0.25]]}}, "run_times": {"relaxation_and_ground_state": ["The learned potential PET-OMat, first guess at the structure, which DFT may not use (6 atoms): 7 s on 4 vCPUs (AMD EPYC).", "r²SCAN single point (6 atoms, 5×5×5 k-mesh, spin-polarised): 13 s on 4 vCPUs (AMD EPYC).", "r²SCAN relaxation (6 atoms, 8×8×8 k-mesh, spin-polarised, 6 steps): 17 s on 4 vCPUs (AMD EPYC).", "r²SCAN relaxation, 2 runs (spin-polarised): 10 s (12 atoms, 256 k-points, 7 steps) and 36 s (6 atoms, 8×8×8 k-mesh, 13 steps) on 16 vCPUs (AMD EPYC).", "r²SCAN single point, 8 runs: from 7 s (6 atoms, 9×9×9 k-mesh, light settings) to 44 s (12 atoms, 432 k-points, spin-polarised, light settings) on 4 vCPUs (AMD EPYC), summing to 2.7 min.", "r²SCAN single point, 4 runs (12 atoms, spin-polarised): from 12 s to 18 s (both of those: 432 k-points, light settings) on 16 vCPUs (AMD EPYC), summing to 57 s.", "r²SCAN single point with band energies (6 atoms, 11×11×11 k-mesh, bands at 108 k-points, spin-polarised): 34 s on 4 vCPUs (AMD EPYC).", "r²SCAN single point with density of states (6 atoms, 6×6×6 k-mesh, 12×12×12 k-mesh for the density of states, spin-polarised): 21 s on 4 vCPUs (AMD EPYC).", "r²SCAN+SOC single point with density of states (6 atoms, 6×6×6 k-mesh, 12×12×12 k-mesh for the density of states): 20 s on 16 vCPUs (AMD EPYC).", "Together these used 50 vCPU-minutes."]}}